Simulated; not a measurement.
{"formula": "Ti7MoN8", "space_group": "Fm-3m", "property": "Raman spectrum", "method": {"name": "harmonic modes at Γ, from force constants by perturbation theory in r²SCAN", "program": "The DFT code, with our own scripts for the modes and their symmetries", "known_error": "In our tests on 8 metals, half of 23 measured Raman lines were met within 2.1%, but three were 13 to 15% off."}, "notes": ["Only a few kinds of bond are examined in naming a mode's motion, so it may also stretch others.", "The lines' areas aren't calculated.", "The k-points can move a metal's low modes far: in our tests a denser mesh raised one by half in one metal, and made a large imaginary one real in another."], "caution": "Some of these results are doubtful; see the notes after them.", "values": {"lines_allowed_by_symmetry": 4, "strongest_line_cm-1": null, "strongest_line_percent_of_area": null, "strongest_line_efficiency_1e-9_per_cm_per_sr": null, "total_efficiency_1e-9_per_cm_per_sr": null, "lines": [{"frequency_cm-1": 525, "symmetry": "T2g", "kinetic_energy_and_motion": "N 100%; stretches Ti–N"}, {"frequency_cm-1": 583, "symmetry": "Eg", "kinetic_energy_and_motion": "N 100%; stretches Mo–N and Ti–N"}, {"frequency_cm-1": 584, "symmetry": "T2g", "kinetic_energy_and_motion": "N 100%; stretches Ti–N"}, {"frequency_cm-1": 624, "symmetry": "A1g", "kinetic_energy_and_motion": "N 100%; stretches Mo–N and Ti–N"}], "optical_modes_by_where_symmetry_allows_them": {"Raman": "A1g + Eg + 2T2g", "infrared": "7T1u", "neither Raman nor infrared": "A2u + Eu + T1g + 3T2u"}}, "structure": {"cell": {"a": 8.484}, "sites": [["Ti", "4a", 0, 0, 0], ["Ti", "24d", 0, 0.25, 0.25], ["Mo", "4b", 0.5, 0.5, 0.5], ["N", "8c", 0.25, 0.25, 0.25], ["N", "24e", 0.2448, 0, 0]], "relaxed_in": "r²SCAN", "starting_structure": "an ordered model of a disordered alloy, made by putting other elements into a structure from the Materials Project or the Crystallography Open Database and relaxing it with the learned potential PET-OMat"}, "ground_state": {"method": "r²SCAN", "program": "dft", "energy_above_hull_meV_per_atom": 29, "magnetic_order": "none"}, "notes_on_the_results": {"notes": ["In r²SCAN the crystal has no gap, so any laser would be in resonance.", "The lowest frequency is too near zero to tell whether the crystal would distort, since for such a vibration a real one under 53 cm⁻¹ can't be told from an imaginary one.", "An imaginary mode, T1u at 48i cm⁻¹, isn't Raman-active, and so isn't among the lines.", "Its harmonic spectrum, by frozen waves, has a mode of 187i cm⁻¹ at L, so the crystal may distort at 0 K, and all of this is for the undistorted structure."]}, "run_times": {"this_property": ["r²SCAN DFPT Γ-point phonons with their ground state (16 atoms, 9×9×9 k-mesh): 23 min on 16 vCPUs (AMD EPYC)."]}}